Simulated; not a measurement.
{"formula": "TiVGeC", "space_group": "P6_3mc", "property": "Bader charges", "method": {"name": "r²SCAN, with Bader's analysis of the density", "program": "our DFT code", "known_error": "In our tests on over 100 crystals, our DFT code's and VASP's mean charges of an element differed by 0.01 e in the median, and by about 0.3 e at most, in perchlorates, where our DFT code's match a calculation with all the electrons."}, "notes": ["A Bader charge is not an oxidation state: in a salt it's usually smaller, and in an alloy it also counts how the atoms share the space.", "Our own script averages the atoms' charges, and gives any maximum of the density on a bond between two like atoms of a non-metal or metalloid to those atoms.", "Electrons between the atoms, as in an electride, count as an atom's unless the density has a maximum there."], "caution": "The crystal's structure or ground state is in some doubt; see the notes after the results.", "structure": {"cell": {"a": 3.031, "c": 12.557}, "sites": [["Ti", "2b", "1/3", "2/3", 0], ["V", "2b", "1/3", "2/3", 0.3216], ["Ge", "2b", "1/3", "2/3", 0.6657], ["C", "2a", 0, 0, 0.4064]], "relaxed_in": "r²SCAN", "starting_structure": "a calculated one from the Open Quantum Materials Database"}, "values": {"mean_charges_e": {"Ti": 1.51, "V": 1.29, "Ge": -0.9, "C": -1.9}, "mean_basin_volumes_Å3": {"Ti": 9.2, "V": 9.2, "Ge": 19.8, "C": 11.9}}, "ground_state": {"method": "r²SCAN", "program": "our DFT code", "energy_above_hull_meV_per_atom": 11, "magnetic_order": "ferromagnetic", "kind_of_order_is_decided_in_this_method": false}, "notes_on_the_results": {"notes": ["The remaining notes are on the crystal's structure and ground state.", "The magnetic order is undecided, since the lowest states are too close to rank with confidence. DFT often gives a metal weak moments that the real one lacks, so this one's may not be real."]}, "run_times": {"this_property": ["Our DFT code, r²SCAN single point with Bader charges (8 atoms, 1,024 k-points, spin-polarised): 85 s on 4 vCPUs (Intel Xeon)."]}}